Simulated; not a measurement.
{"formula": "LiPu(HF2)2F2", "space_group": "P2_1/c", "property": "band gap", "method": {"name": "HSE06, without phonons or spin–orbit coupling", "program": "dft", "known_error": "We have no test on such magnets, and in our tests on four magnetic dioxides of actinides HSE06 missed the measured gap by 0.3 eV on average."}, "notes": ["The least direct gap is taken within one spin.", "Spin–orbit coupling, which is left out, splits a partly filled f shell, and may change this gap markedly.", "Coordinates of k are in the reciprocal axes of the conventional cell.", "The remaining notes are on the crystal's structure and ground state.", "A partly filled 5f shell has several states in r²SCAN, and a calculation can end in one that is up to 0.1 eV per atom above the lowest, with another gap and another ranking of the magnetic orders.", "r²SCAN puts the filled 5f levels of plutonium too high and the empty ones too low, so the real gap may be much wider than r²SCAN's, as it was by 1.5 to 2 eV in our tests of three dioxides.", "r²SCAN can choose the wrong magnetic order, or give one to a crystal that really has none."], "caution": "The crystal's structure or ground state is in some doubt; see the notes after the results.", "structure": {"cell": {"a": 4.062, "b": 6.223, "c": 9.749, "beta": 110.03}, "sites": [["Li", "2a", 0, 0, 0], ["Pu", "2d", 0.5, 0, 0.5], ["H", "4e", 0.4293, 0.0771, 0.8159], ["F", "4e", -0.0005, 0.698, 0.9534], ["F", "4e", 0.3107, 0.1411, 0.8941], ["F", "4e", 0.4069, 0.5043, 0.7488]], "relaxed_in": "r²SCAN", "starting_structure": "a calculated one from the Alexandria database"}, "values": {"band_gap_eV": 3.8, "gap_type": "indirect", "valence_top_at": "Γ", "conduction_bottom_at": "zone-boundary point k = (0.5, 0, 0)", "least_direct_gap_eV": 3.85, "least_direct_gap_at": "zone-boundary point k = (0.5, 0, 0)", "band_gap_with_spin_orbit_eV": null}, "ground_state": {"method": "r²SCAN", "program": "dft", "energy_above_hull_meV_per_atom": 94, "band_gap_eV": 1.08, "band_gap_with_spin_orbit_eV": 0.87, "magnetic_order": "ferromagnetic", "kind_of_order_is_decided_in_this_method": false}, "notes_on_the_results": {"notes": ["Both edges belong to the majority spin.", "HSE06 with spin–orbit coupling isn't set up here for magnets. The change that the coupling makes in r²SCAN would leave a gap of 3.59 eV, but what it does to this partly filled shell there needn't hold in HSE06.", "The remaining notes are on the crystal's structure and ground state.", "The ground state's moments on plutonium are the spins alone, without the orbital moments that spin–orbit coupling brings. The real moments on plutonium, and their order, may be quite different, or they may vanish.", "The magnetic order is undecided, since the lowest states are too close to rank with confidence.", "The gap depends on the order: in r²SCAN and on the same k-points, another state, with opposed spins and no net moment, has a gap that is 0.08 eV wider."]}, "run_times": {"this_property": ["HSE06 single point with band energies, 2 runs (20 atoms, 30 k-points, bands at 7 k-points, spin-polarised): 2.2 to 2.6 min each on 16 vCPUs (AMD EPYC).", "PBEsol+U single point, 2 runs (20 atoms, 18 k-points, spin-polarised): 27 to 38 s each on 4 vCPUs (Intel Xeon).", "PBEsol+U search for the lowest filling of the orbitals (20 atoms, 18 k-points, spin-polarised, light settings): 98 s on 4 vCPUs (Intel Xeon).", "Together these used 87 vCPU-minutes."]}}